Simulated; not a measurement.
{"formula": "Hf3Fe2Ga6", "space_group": "Pmmn", "property": "orbital make-up of the electronic states", "method": {"name": "r²SCAN, with Löwdin's projections of the states", "program": "our DFT code", "known_error": "In our tests on 61 crystals, our DFT code and VASP agreed within 0.05 eV on a centre and 1 point on a share nine times in ten, but another choice of orbitals often changes a share by 10 to 60% of itself, and typically moves a centre by 0.1 eV, or by 0.3 for an early metal's d and 0.7 for a metal's p."}, "notes": ["Our DFT code projects the states on free atoms' orbitals, made orthogonal by Löwdin's method, and our own script averages over energy, so counts and shares are approximate.", "A shell's centre is the mean energy of the middle 80% of its filled states, over all its element's atoms, and its marks are the means around their 10% and 90% points. Its count includes its share of the bonds, so a formally empty shell has one too.", "Energies are from the Fermi level, and states are counted down to −12 eV, or −17 for Hf 5d, Ga 4s and Ga 4p. A shell may have gaps between its marks, so its centre is a mean and needn't be a level. Weight in a distant band can pull a mark far out, and the centre too.", "Densities of states are of both spins, and are converged to about 5%, except beside narrow peaks and in dips. Those at the Fermi level are averaged over about 0.1 eV, so beside a steep edge they take in its tail.", "The rest of the states lies in shells that aren't named, such as most elements' outer s, or in no orbital, as between the atoms. Most metals' empty p shells aren't projected on, so their neighbours' counts and shares take in part of that weight.", "These states are calculated without spin–orbit coupling, which would split Hf 5d.", "The remaining notes are on the crystal's structure and ground state.", "r²SCAN puts the magnetic metals Cr, Fe and Co too low in energy beside many of their compounds, so one that has been made can seem unstable, most of all where that element is among its competing phases.", "r²SCAN can give a metal moments that are too large, or that the real one lacks, and can choose the wrong order."], "caution": "The crystal's structure or ground state is in some doubt; see the notes after the results.", "values": {"filled_shells": {"Hf 5d": {"electrons_per_atom": 3.2, "centre_eV": -2.48, "lower_mark_eV": -6.6, "upper_mark_eV": -0.6}, "Fe 3d": {"electrons_per_atom": 6.7, "centre_eV": -2.61, "lower_mark_eV": -4.3, "upper_mark_eV": -0.8}, "Ga 4s": {"electrons_per_atom": 1.0, "centre_eV": -7.0, "lower_mark_eV": -10.5, "upper_mark_eV": -3.0}, "Ga 4p": {"electrons_per_atom": 2.3, "centre_eV": -3.7, "lower_mark_eV": -8.5, "upper_mark_eV": -1.1}}, "states_at_the_fermi_level_per_eV_per_atom": 0.35, "mean_states_per_eV_per_atom_in_ranges_from_the_fermi_level": {"−1.5 to 0 eV": 0.56, "−0.3 to 0 eV": 0.37, "0 to 0.3 eV": 0.36, "0 to 1.5 eV": 0.49}, "shares_at_the_fermi_level_percent": {"Hf 5d": 44, "Fe 3d": 29, "Ga 4p": 21, "Ga 4s": 2, "the rest": 4}, "states_at_the_fermi_level_per_eV_per_atom_of_its_element": {"Hf 5d": 0.57, "Fe 3d": 0.56, "Ga 4s": 0.015, "Ga 4p": 0.14}}, "structure": {"origin_choice": 2, "cell": {"a": 5.298, "b": 8.709, "c": 7.62}, "sites": [["Hf", "2a", 0.25, 0.25, 0.2202], ["Hf", "4e", 0.25, 0.5325, 0.6521], ["Fe", "4c", 0, 0, 0], ["Ga", "2a", 0.25, 0.25, 0.8652], ["Ga", "2b", 0.25, 0.75, 0.9341], ["Ga", "4e", 0.25, 0.5618, 0.2667], ["Ga", "4f", 0.0104, 0.25, 0.5453]], "relaxed_in": "r²SCAN", "starting_structure": "a guess, made by putting other elements into another crystal's structure, and relaxing or resizing it with learned potentials"}, "ground_state": {"method": "r²SCAN", "program": "our DFT code", "energy_above_hull_meV_per_atom": 1, "magnetic_order": "antiferromagnetic", "kind_of_order_is_decided_in_this_method": false}, "notes_on_the_results": {"notes": ["Within 1.5 eV of the Fermi level the density of states, per eV and atom and averaged over about 0.1 eV, is highest (0.80) at −0.90 eV. Within 1.5 eV of the Fermi level it is lowest (0.33) at +0.25 eV.", "The remaining notes are on the crystal's structure and ground state.", "The magnetic order is undecided, since the lowest states are too close to rank with confidence."]}, "run_times": {"this_property": ["Our DFT code, r²SCAN single point with density of states (44 atoms, 84 k-points, 520-point k-mesh for the density of states, spin-polarised): 40 min on 16 vCPUs (Intel Xeon)."]}}